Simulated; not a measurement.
{"formula": "Sr(N3)2", "space_group": "Fddd", "property": "the electronic and static permittivities, Born charges and optical vibrations at Γ", "method": {"name": "the dielectric response, starting from the crystal as relaxed in revPBE+D3", "program": "our DFT code", "run_in": "revPBE+D3", "as_run": ["Our DFT code calculated the response to a field and the vibrations at Γ by perturbation theory in revPBE+D3, for the relaxed crystal."], "by_quantity": ["birefringence: revPBE+D3, of the electrons alone, at long wavelengths; in size", "refractive index: revPBE+D3, of the electrons alone, at long wavelengths"], "in_general": "Perturbation theory gives the electronic permittivity and, except in most magnets, the Born charges. Where it can't take the ground state's functional, another stands in. Harmonic vibrations give the ions' part. Against measurements, r²SCAN's electronic permittivity was typically 5% off (HSE06's 2%), at worst 31% high or 66% low, and the top frequency 3%. Across 120 crystals, r²SCAN's static permittivity was typically 4% off below 20, and 21% above. Our DFT code gives the electrons' response and force constants. A repeat uses VASP. Our own scripts take slopes where runs give only forces or Berry phases, impose symmetry and sum rules, find the modes, and apply Gonze and Lee's formulas."}, "notes": ["Our DFT code calculated the response to a field and the vibrations at Γ by perturbation theory in revPBE+D3, for the relaxed crystal."], "structure": {"origin_choice": 2, "cell": {"a": 6.221, "b": 11.633, "c": 11.867}, "sites": [["Sr", "8a", 0.125, 0.125, 0.125], ["N", "16g", 0.125, 0.125, 0.4984], ["N", "32h", 0.023, 0.3113, 1.0003]], "relaxed_in": "revPBE+D3", "starting_structure": "a measured one from the Crystallography Open Database"}, "values": {"electronic_permittivity": 2.89, "static_permittivity": 6.9, "refractive_index": 1.699, "birefringence": 0.392, "lowest_optical_vibration_at_Γ_in_cm⁻¹": 57, "highest_vibration_at_Γ_without_the_longitudinal_shift_in_cm⁻¹": 2131, "highest_vibration_at_Γ_with_the_longitudinal_shift_in_cm⁻¹": 2194}, "notes_on_the_results": {"notes": ["Electronic permittivity ε∞, with the ions held: 3.53 along a, 2.92 along b and 2.21 along c, with a mean of 2.89. Well below the gap and above the vibrations, the mean gives a refractive index of 1.699, and the birefringence is 0.392.", "Born charges in e, as means over directions: Sr +2.81 (principal values +2.28, +2.84 and +3.32), N1 +1.14 (principal values −0.08, −0.03 and +3.52), N2 −1.27 (principal values −2.68, −0.74 and −0.40).", "Static permittivity, with the ions free and the cell held: 9.00 along a, 6.64 along b and 5.06 along c, with a mean of 6.90. Of the 4.01 that the ions add to the mean, 1.70 comes from the vibration at 162 cm⁻¹ (kinetic energy 52% N and 48% Sr), 0.94 from that at 146 cm⁻¹ (64% N and 36% Sr) and 0.85 from that at 131 cm⁻¹ (54% N and 46% Sr). The polar vibrations' mean frequency, weighted by what each adds and taken over inverse squares, is 155 cm⁻¹.", "Optical vibrations at Γ, without the longitudinal shift, run from 57 to 2131 cm⁻¹, and number 39. The lowest one's kinetic energy is 100% N, and the highest one's 100% N. With the field that a long polar wave brings, the highest frequency in any direction is 2194 cm⁻¹."]}, "run_times": {"this_calculation": ["Our DFT code, revPBE+D3 DFPT Γ-point phonons, permittivity and Born charges with their ground state (14 atoms, 45 k-points, 45-point k-mesh for the density and further k-points of its own for the field's response): 46 s on 16 vCPUs (Intel Xeon)."]}}